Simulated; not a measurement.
{"formula": "Rb3HS", "space_group": "P-1", "property": "relaxed structure and formation energy", "method": {"name": "r²SCAN+rVV10", "program": "dft"}, "notes": ["A learned potential took the relaxation's first steps, and DFT finished it. No distortion of lower symmetry was looked for, except any that an order of spins or orbitals brings, so the crystal may be unstable against one.", "The hull is built from a list of measured and predicted phases of these elements, in the same method. Most of those were relaxed by a learned potential and then loosely by DFT, which in a few left the potential's cell as it was.", "The formation energy leaves out zero-point energy, which matters with so much hydrogen.", "A label such as Rb1 counts that element's sites, in the structure's order.", "The formation energy is relative to bcc Rb, H₂ molecules and orthorhombic S₈.", "Our list of phases has no other structure of this formula, so none was compared.", "The gap in r²SCAN+rVV10 is typically 20 to 30% too narrow, by our tests."], "structure": {"cell": {"a": 5.546, "b": 7.706, "c": 8.665, "alpha": 104.09, "beta": 106.63, "gamma": 98.62}, "sites": [["Rb", "2i", 0.0792, 0.2449, 0.4651], ["Rb", "2i", 0.317, 0.5401, 0.1931], ["Rb", "2i", 0.3613, 0.0204, 0.1547], ["H", "2i", 0.3935, 0.6565, 0.5809], ["S", "2i", 0.1692, 0.1959, 0.8356]], "relaxed_in": "r²SCAN+rVV10", "before_relaxation": {"source": "a calculated one from the Alexandria database", "space_group": "P-1", "cell": {"a": 5.612, "b": 7.916, "c": 8.879, "alpha": 104.25, "beta": 106.51, "gamma": 98.57}, "sites": [["Rb", "2i", 0.0662, 0.2419, 0.4691], ["Rb", "2i", 0.325, 0.5331, 0.1879], ["Rb", "2i", 0.3526, 0.0159, 0.1522], ["H", "2i", 0.4064, 0.6617, 0.5893], ["S", "2i", 0.1746, 0.1934, 0.8347]]}}, "values": {"formation_energy_eV_per_atom": -0.788, "energy_above_hull_meV_per_atom": 60, "cohesive_energy_eV_per_atom": 2.37, "band_gap_eV": 3.04, "gap_is_direct": false, "least_direct_gap_eV": 3.16, "density_g_per_cm3": 2.87, "volume_Å3_per_atom": 33.44, "magnetic_order": "none", "dimensions_of_bonding": 3, "is_polar": false, "nearest_neighbours_Å": {"Rb–H": 2.78, "Rb–S": 3.19}, "neighbours": {"Rb1": "3 H (1 at 2.79, 1 at 3.07 and 1 at 3.15 Å) and 2 S at 3.23 and 3.53 Å (S–Rb–S 108°) [distorted RbH₃S₂ square pyramid]", "Rb2": "2 H at 3.01 and 3.14 Å, 3 S (2 at 3.35 and 1 at 3.60 Å) and 1 Rb at 3.61 Å", "Rb3": "1 H at 2.78 Å and 3 S (1 at 3.19, 1 at 3.29 and 1 at 3.34 Å) [RbHS₃ tetrahedron, angles 100 to 118°]", "H": "6 Rb at 2.78 to 3.15 Å", "S": "8 Rb at 3.19 to 3.60 Å"}, "shortest_distances_of_other_pairs_Å": {"Rb–Rb": 3.43}, "lowest_mixture_of_other_formulas": [{"formula": "Rb2S", "space_group": "Fm-3m", "share_of_atoms": 0.6, "formation_energy_eV_per_atom": -1.227, "structure_is_from": "the Materials Project"}, {"formula": "RbH", "space_group": "Fm-3m", "share_of_atoms": 0.4, "formation_energy_eV_per_atom": -0.279, "structure_is_from": "the Materials Project"}], "energy_above_that_mixture_meV_per_atom": 60}, "notes_on_the_results": {"notes": ["No moments survive from a start with parallel spins.", "The band gap is indirect, from the zone-boundary point k = (0.5, 0, −0.5) to a point near k = (0.02, −0.05, 0.25). The least direct gap lies at a point near k = (0.04, −0.04, 0.23). Here k is in the reciprocal axes of the conventional cell."], "on_the_method": {"known_error": "On compounds with a large volume per atom in our tests, it missed measured formation enthalpies by 0.06 eV per atom and volumes by 1.7% on average. Its competing phases and elements may have used any of our builds. Put on one zero, their energies agreed within 0.13 meV per atom in nine of ten, but about one magnetic run in fifty ended in another state."}}, "run_times": {"relaxation_and_ground_state": ["The learned potential PET-MAD, first guess at the structure, which DFT may not use (10 atoms): 13 s on 4 vCPUs (AMD EPYC).", "r²SCAN+rVV10 single point, 2 runs (10 atoms): 7 s (36 k-points, spin-polarised) and 9 s (140 k-points) on 16 vCPUs (Intel Xeon).", "r²SCAN+rVV10 relaxation (10 atoms, 36 k-points, 5 steps): 5 s on 16 vCPUs (AMD EPYC).", "r²SCAN+rVV10 single point with band energies, 2 runs (10 atoms, 36 k-points): 8 s (bands at 38 k-points) and 10 s (bands at 117 k-points) on 16 vCPUs (Intel Xeon).", "r²SCAN+rVV10 single point with band energies (10 atoms, 36 k-points, bands at 15 k-points): 17 s on 4 vCPUs (Intel Xeon).", "Together these used 12 vCPU-minutes."]}}